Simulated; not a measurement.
{"material": "Pt(111) on Ta₃N₅(011) (pseudobrookite structure)", "family": "metal films on covalent crystals", "design": {"metal": "Pt(111)", "substrate": "Ta3N5(011)"}, "interface": "Pt(111) on Ta₃N₅(011) (pseudobrookite structure)", "metal_structure": "fcc", "model": "A clean film on a clean face, at 0 K. It is strained to a common cell with at least six of its atoms to a layer, and never to a smaller one or a multiple of that, even where the two lattices match, so it usually meets the face at many different sites. The work of adhesion is the work to part them, or twice the metal's surface energy if that is less. The contact angle follows from it by the Young–Dupré equation.", "method": "r²SCAN+rVV10 with PAW at 450 eV, in the DFT code. The learned potential PET-MAD searched for the face's reconstruction and the film's placing, and DFT relaxed the lowest that it found, with the ceramic's lower half held and the film's outer layers rigid. There is no dipole correction. Each material's crystal and surface energy, and an insulator's band edges, were calculated once beforehand, and aren't among this design's timed runs.", "check_against_measurements": {"summary": "This method failed its check. The work of adhesion was compared with published wetting, mostly read at second hand. Nearly all is of liquid drops, whose works were divided by 0.78, the median ratio of the liquids' measured tensions to the calculated surface energies. On 27 pairs, changes were 0.65 J/m² off, where 0.45 was allowed and predicting none gives 0.61, and the values were 0.7 J/m² too high on average, perhaps because the measured faces were oxidised. Changes of metal on one crystal were 0.44 off, against 0.70, and changes of crystal 0.92, against 0.36. The angle was not scored, and the height and the barrier are unchecked. Only six of the listed crystals were compared, and no film of Sb, Bi or a compound.", "properties": {}}, "warnings": ["A barrier below about 1 eV may be no barrier at all, since r²SCAN's Fermi level stops near its own conduction edge, which lies up to 0.8 eV below HSE06's."], "work_of_adhesion_J_per_m2": 1.79, "work_to_part_J_per_m2": 1.79, "work_to_part_before_sides_relax_J_per_m2": 2.61, "work_to_part_by_PET_MAD_J_per_m2": 1.32, "given_back_as_sides_relax_J_per_m2": {"film": 0.39, "ceramic": 0.43}, "contact_angle_degrees": 98, "metal_surface_energy_J_per_m2": 2.1, "ceramic_surface_energy_mean_of_both_faces_J_per_m2": 1.81, "first_layer_above_highest_ceramic_atom_angstrom": 1.47, "first_layer_to_nearest_ceramic_atom": {"Pt–N": {"least_angstrom": 2.01, "mean_angstrom": 2.61, "film_atoms": 17, "film_atoms_near_the_least": 7, "near_means_within_angstrom": 0.35}, "Pt–Ta": {"least_angstrom": 2.53, "mean_angstrom": 3.13, "film_atoms": 17, "film_atoms_near_the_least": 5, "near_means_within_angstrom": 0.35}}, "in_the_top_angstrom_of_a_cell_of_the_bare_face": "2 N and 1 Ta", "area_angstrom2": 112.2, "film_principal_strains": [0.0564, -0.0636], "angle_as_laid_between_film_shortest_in_plane_bond_and_face_shortest_repeat_degrees": 17.3, "k_mesh": [3, 2, 1], "electron_barrier_with_HSE06_edges_eV": 0.62, "ceramic_HSE06_gap_on_its_mesh_eV": 2.29, "barrier_range_over_the_middle_atoms_eV": 0.81, "barrier_definition": "The bulk's HSE06 conduction edge, lined up on the electrostatic potential at the slab's middle atoms, less the slab's r²SCAN+rVV10 Fermi level. The range is the span of those atoms' line-ups. That span is between single sites of a thin, relaxed slab, and isn't the mean's error. In 173 test designs the innermost atoms alone moved the mean by at most about 0.25 eV.", "bulk_HSE06_and_r2SCAN_edges_seconds_on_16_CPUs": 50, "crystals": ["Ta₃N₅ is indexed in Cmcm, with a = 3.869 Å, b = 10.242 Å, c = 10.269 Å, as DFT relaxed it. It started from the Crystallography Open Database's entry 1005006, which PET-MAD relaxed first."], "structure_relaxed_by_PET_MAD": {"cell_angstrom": [[7.737, 0.0, 0.0], [0.0, 14.504, 0.0], [0.0, 0.0, 30.603]], "elements": ["N", "N", "Ta", "Ta", "N", "N", "N", "N", "Ta", "Ta", "N", "N", "Ta", "Ta", "N", "N", "N", "N", "Ta", "Ta", "N", "N", "Ta", "Ta", "N", "N", "N", "N", "Ta", "Ta", "N", "N", "N", "N", "Ta", "Ta", "N", "N", "N", "N", "Ta", "Ta", "N", "N", "Ta", "Ta", "N", "N", "N", "N", "Ta", "Ta", "N", "N", "Ta", "Ta", "N", "N", "N", "N", "Ta", "Ta", "N", "N", "N", "N", "Ta", "Ta", "N", "N", "N", "N", "Ta", "Ta", "N", "N", "Ta", "Ta", "N", "N", "N", "N", "Ta", "Ta", "N", "N", "Ta", "Ta", "N", "N", "N", "N", "Ta", "Ta", "N", "N", "Pt", "Pt", "Pt", "Pt", "Pt", "Pt", "Pt", "Pt", "Pt", "Pt", "Pt", "Pt", "Pt", "Pt", "Pt", "Pt", "Pt", "Pt", "Pt", "Pt", "Pt", "Pt", "Pt", "Pt", "Pt", "Pt", "Pt", "Pt", "Pt", "Pt", "Pt", "Pt", "Pt", "Pt", "Pt", "Pt", "Pt", "Pt", "Pt", "Pt", "Pt", "Pt", "Pt", "Pt", "Pt", "Pt", "Pt", "Pt", "Pt", "Pt", "Pt", "Pt", "Pt", "Pt", "Pt", "Pt", "Pt", "Pt", "Pt", "Pt", "Pt", "Pt", "Pt", "Pt", "Pt", "Pt", "Pt", "Pt"], "positions_angstrom": [[3.867, 0.486, 5.5], [7.736, 0.486, 5.5], [1.933, 0.305, 6.056], [5.802, 0.305, 6.056], [7.736, 6.814, 6.424], [3.868, 6.814, 6.424], [1.934, 9.302, 6.699], [5.802, 9.302, 6.699], [7.737, 8.591, 7.091], [3.868, 8.591, 7.091], [1.933, 13.097, 6.981], [5.802, 13.097, 6.981], [1.934, 11.202, 7.47], [5.802, 11.202, 7.47], [7.736, 3.656, 7.608], [3.868, 3.656, 7.608], [7.737, 10.793, 7.864], [3.868, 10.793, 7.864], [1.933, 3.276, 8.118], [5.802, 3.276, 8.118], [1.933, 1.162, 7.839], [5.802, 1.162, 7.839], [7.736, 5.824, 8.02], [3.868, 5.824, 8.02], [1.934, 5.338, 8.497], [5.802, 5.338, 8.497], [7.737, 7.782, 8.84], [3.868, 7.782, 8.84], [1.934, 14.047, 8.973], [5.802, 14.047, 8.973], [1.934, 11.832, 9.39], [5.802, 11.832, 9.39], [7.737, 13.71, 9.492], [3.868, 13.71, 9.492], [7.737, 11.438, 9.862], [3.868, 11.438, 9.862], [1.933, 3.105, 10.029], [5.802, 3.105, 10.029], [7.737, 5.566, 10.435], [3.868, 5.566, 10.435], [1.934, 5.056, 10.703], [5.803, 5.056, 10.703], [0.0, 9.701, 10.712], [3.869, 9.701, 10.712], [0.0, 7.664, 10.85], [3.869, 7.664, 10.85], [1.934, 0.124, 11.139], [5.803, 0.124, 11.139], [1.934, 7.185, 11.331], [5.803, 7.185, 11.331], [-0.006, 14.156, 11.697], [3.871, 14.158, 11.668], [0.02, 12.135, 11.805], [3.862, 12.136, 11.797], [1.937, 2.188, 11.799], [5.794, 2.192, 11.811], [7.734, 1.722, 12.12], [3.868, 1.731, 12.1], [1.937, 4.148, 12.431], [5.8, 4.138, 12.439], [7.724, 10.399, 12.67], [3.89, 10.403, 12.67], [7.745, 8.169, 12.941], [3.869, 8.18, 12.947], [1.934, 10.081, 13.181], [5.805, 10.116, 13.182], [1.94, 7.828, 13.416], [5.808, 7.826, 13.43], [7.702, 14.04, 13.752], [3.896, 14.045, 13.709], [1.941, 1.962, 13.975], [5.79, 1.939, 14.039], [7.751, 1.572, 14.464], [3.843, 1.536, 14.505], [1.99, 6.104, 14.373], [5.788, 6.11, 14.362], [1.937, 4.043, 14.362], [5.79, 4.035, 14.369], [7.735, 11.129, 14.715], [3.873, 11.113, 14.69], [7.736, 3.648, 14.842], [3.862, 3.646, 14.869], [1.927, 10.59, 15.18], [5.796, 10.633, 15.264], [1.922, 8.594, 15.403], [5.898, 8.615, 15.331], [7.746, 13.223, 15.509], [3.846, 13.2, 15.445], [1.944, 12.547, 15.884], [5.781, 12.697, 15.898], [7.99, 0.642, 16.152], [3.636, 0.575, 16.149], [1.936, 6.85, 16.217], [5.888, 6.904, 16.211], [7.773, 6.31, 16.51], [3.95, 6.365, 16.63], [7.154, 5.794, 18.385], [11.989, 5.055, 18.158], [9.343, 4.091, 18.096], [6.914, 8.468, 18.277], [11.934, 7.757, 18.191], [9.63, 6.673, 18.755], [7.393, 10.982, 17.941], [4.688, 10.238, 17.794], [9.579, 9.319, 17.99], [7.994, 13.531, 18.327], [5.316, 12.75, 18.0], [10.111, 11.92, 17.862], [8.448, 16.105, 17.903], [5.869, 15.31, 18.332], [10.857, 14.526, 18.075], [6.388, 17.843, 18.067], [11.488, 17.03, 18.261], [8.535, 5.511, 20.746], [5.877, 4.707, 20.482], [10.878, 3.884, 20.529], [8.749, 8.242, 20.603], [6.176, 7.309, 20.575], [11.383, 6.449, 20.691], [9.288, 10.766, 20.375], [6.407, 9.9, 20.502], [11.452, 9.056, 20.449], [9.892, 13.288, 20.408], [7.062, 12.389, 20.552], [12.0, 11.574, 20.336], [10.306, 15.842, 20.504], [7.611, 14.951, 20.612], [4.818, 14.091, 20.519], [8.134, 17.471, 20.349], [5.372, 16.661, 20.621], [10.203, 5.3, 22.836], [7.472, 4.447, 22.836], [4.742, 3.594, 22.836], [10.658, 7.859, 22.836], [7.927, 7.006, 22.836], [5.197, 6.153, 22.836], [11.113, 10.419, 22.836], [8.383, 9.566, 22.836], [5.652, 8.712, 22.836], [11.568, 12.978, 22.836], [8.838, 12.125, 22.836], [6.107, 11.272, 22.836], [12.024, 15.538, 22.836], [9.293, 14.685, 22.836], [6.562, 13.831, 22.836], [9.748, 17.244, 22.836], [7.017, 16.391, 22.836], [6.865, 5.869, 25.103], [11.872, 5.015, 25.103], [9.141, 4.162, 25.103], [7.32, 8.428, 25.103], [12.327, 7.575, 25.103], [9.596, 6.722, 25.103], [7.776, 10.988, 25.103], [5.045, 10.134, 25.103], [10.051, 9.281, 25.103], [8.231, 13.547, 25.103], [5.5, 12.694, 25.103], [10.506, 11.841, 25.103], [8.686, 16.106, 25.103], [5.955, 15.253, 25.103], [10.962, 14.4, 25.103], [6.41, 17.813, 25.103], [11.417, 16.96, 25.103]]}, "structure_relaxed_by_DFT": {"cell_angstrom": [[7.737, 0.0, 0.0], [0.0, 14.504, 0.0], [0.0, 0.0, 30.603]], "elements": ["N", "N", "Ta", "Ta", "N", "N", "N", "N", "Ta", "Ta", "N", "N", "Ta", "Ta", "N", "N", "N", "N", "Ta", "Ta", "N", "N", "Ta", "Ta", "N", "N", "N", "N", "Ta", "Ta", "N", "N", "N", "N", "Ta", "Ta", "N", "N", "N", "N", "Ta", "Ta", "N", "N", "Ta", "Ta", "N", "N", "N", "N", "Ta", "Ta", "N", "N", "Ta", "Ta", "N", "N", "N", "N", "Ta", "Ta", "N", "N", "N", "N", "Ta", "Ta", "N", "N", "N", "N", "Ta", "Ta", "N", "N", "Ta", "Ta", "N", "N", "N", "N", "Ta", "Ta", "N", "N", "Ta", "Ta", "N", "N", "N", "N", "Ta", "Ta", "N", "N", "Pt", "Pt", "Pt", "Pt", "Pt", "Pt", "Pt", "Pt", "Pt", "Pt", "Pt", "Pt", "Pt", "Pt", "Pt", "Pt", "Pt", "Pt", "Pt", "Pt", "Pt", "Pt", "Pt", "Pt", "Pt", "Pt", "Pt", "Pt", "Pt", "Pt", "Pt", "Pt", "Pt", "Pt", "Pt", "Pt", "Pt", "Pt", "Pt", "Pt", "Pt", "Pt", "Pt", "Pt", "Pt", "Pt", "Pt", "Pt", "Pt", "Pt", "Pt", "Pt", "Pt", "Pt", "Pt", "Pt", "Pt", "Pt", "Pt", "Pt", "Pt", "Pt", "Pt", "Pt", "Pt", "Pt", "Pt", "Pt"], "positions_angstrom": [[3.867, 0.486, 5.5], [7.736, 0.486, 5.5], [1.933, 0.305, 6.056], [5.802, 0.305, 6.056], [7.736, 6.814, 6.424], [3.868, 6.814, 6.424], [1.934, 9.302, 6.699], [5.802, 9.302, 6.699], [7.737, 8.591, 7.091], [3.868, 8.591, 7.091], [1.933, 13.097, 6.981], [5.802, 13.097, 6.981], [1.934, 11.202, 7.47], [5.802, 11.202, 7.47], [7.736, 3.656, 7.608], [3.868, 3.656, 7.608], [7.737, 10.793, 7.864], [3.868, 10.793, 7.864], [1.933, 3.276, 8.118], [5.802, 3.276, 8.118], [1.933, 1.162, 7.839], [5.802, 1.162, 7.839], [7.736, 5.824, 8.02], [3.868, 5.824, 8.02], [1.934, 5.338, 8.497], [5.802, 5.338, 8.497], [7.737, 7.782, 8.84], [3.868, 7.782, 8.84], [1.934, 14.047, 8.973], [5.802, 14.047, 8.973], [1.934, 11.832, 9.39], [5.802, 11.832, 9.39], [7.737, 13.71, 9.492], [3.868, 13.71, 9.492], [7.737, 11.438, 9.862], [3.868, 11.438, 9.862], [1.933, 3.105, 10.029], [5.802, 3.105, 10.029], [7.737, 5.566, 10.435], [3.868, 5.566, 10.435], [1.934, 5.056, 10.703], [5.803, 5.056, 10.703], [0.0, 9.701, 10.712], [3.869, 9.701, 10.712], [0.0, 7.664, 10.85], [3.869, 7.664, 10.85], [1.934, 0.124, 11.139], [5.803, 0.124, 11.139], [1.934, 7.185, 11.331], [5.803, 7.185, 11.331], [0.002, 14.136, 11.684], [3.867, 14.14, 11.663], [0.015, 12.128, 11.793], [3.861, 12.13, 11.79], [1.941, 2.203, 11.798], [5.798, 2.178, 11.794], [7.74, 1.709, 12.124], [3.87, 1.717, 12.098], [1.938, 4.16, 12.433], [5.792, 4.142, 12.421], [7.73, 10.389, 12.664], [3.884, 10.394, 12.667], [7.752, 8.16, 12.938], [3.872, 8.167, 12.94], [1.939, 10.038, 13.192], [5.81, 10.051, 13.166], [1.946, 7.822, 13.406], [5.811, 7.826, 13.394], [7.706, 14.018, 13.73], [3.897, 14.031, 13.7], [1.946, 1.95, 13.952], [5.803, 1.918, 13.984], [7.767, 1.546, 14.42], [3.855, 1.51, 14.459], [2.01, 6.086, 14.371], [5.806, 6.094, 14.374], [1.945, 4.044, 14.377], [5.796, 4.03, 14.326], [7.743, 11.101, 14.682], [3.88, 11.078, 14.683], [7.734, 3.618, 14.795], [3.879, 3.599, 14.832], [1.917, 10.575, 15.208], [5.791, 10.617, 15.269], [1.971, 8.578, 15.397], [5.887, 8.61, 15.312], [7.774, 13.208, 15.495], [3.857, 13.209, 15.442], [1.97, 12.53, 15.881], [5.8, 12.684, 15.892], [8.018, 0.595, 16.104], [3.687, 0.574, 16.128], [2.013, 6.836, 16.209], [5.898, 6.921, 16.173], [7.796, 6.453, 16.521], [4.005, 6.352, 16.64], [7.204, 5.741, 18.3], [12.067, 5.037, 18.126], [9.475, 4.085, 17.802], [7.014, 8.456, 18.263], [11.988, 7.745, 18.211], [9.655, 6.61, 18.731], [7.518, 10.977, 17.88], [4.861, 10.212, 17.767], [9.672, 9.288, 17.941], [8.104, 13.507, 18.344], [5.408, 12.736, 17.983], [10.262, 11.891, 17.865], [8.527, 16.09, 17.805], [5.983, 15.261, 18.375], [10.921, 14.519, 18.058], [6.483, 17.783, 18.092], [11.601, 17.014, 18.247], [8.454, 5.503, 20.671], [5.851, 4.705, 20.425], [10.834, 3.908, 20.464], [8.775, 8.223, 20.532], [6.168, 7.308, 20.505], [11.376, 6.444, 20.63], [9.247, 10.758, 20.346], [6.394, 9.918, 20.424], [11.464, 9.054, 20.424], [9.884, 13.285, 20.405], [7.029, 12.411, 20.492], [11.957, 11.579, 20.252], [10.358, 15.837, 20.44], [7.644, 14.989, 20.562], [4.826, 14.098, 20.476], [8.233, 17.478, 20.176], [5.377, 16.686, 20.572], [10.086, 5.33, 22.753], [7.355, 4.477, 22.753], [4.624, 3.624, 22.753], [10.541, 7.89, 22.753], [7.81, 7.037, 22.753], [5.079, 6.184, 22.753], [10.996, 10.449, 22.753], [8.265, 9.596, 22.753], [5.534, 8.743, 22.753], [11.451, 13.009, 22.753], [8.72, 12.156, 22.753], [5.989, 11.302, 22.753], [11.906, 15.568, 22.753], [9.175, 14.715, 22.753], [6.444, 13.862, 22.753], [9.63, 17.275, 22.753], [6.9, 16.422, 22.753], [6.748, 5.899, 25.019], [11.754, 5.046, 25.019], [9.024, 4.193, 25.019], [7.203, 8.459, 25.019], [12.21, 7.606, 25.019], [9.479, 6.752, 25.019], [7.658, 11.018, 25.019], [4.927, 10.165, 25.019], [9.934, 9.312, 25.019], [8.113, 13.578, 25.019], [5.382, 12.724, 25.019], [10.389, 11.871, 25.019], [8.568, 16.137, 25.019], [5.838, 15.284, 25.019], [10.844, 14.431, 25.019], [6.293, 17.843, 25.019], [11.299, 16.99, 25.019]]}, "run_times": ["search of a film's placings with PET-MAD (164 atoms): 265 s on 16 vCPUs (AMD EPYC).", "r²SCAN+rVV10 relaxation of a slab, 5 runs (68 to 164 atoms): 122 to 990 s each on 16 vCPUs (AMD EPYC, Intel Xeon).", "r²SCAN+rVV10 levels of a slab (164 atoms): 171 s on 16 vCPUs (Intel Xeon)."]}